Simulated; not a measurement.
{"film": "amorphous In–Ga–Zn oxide (In:Ga:Zn = 1:1:2)", "defect": "one H in an oxygen vacancy", "method": "Plane-wave PAW DFT in VASP 6.6.1, with the potentials In_d, Ga_d_GW, Zn, O and H, at 450 eV, in a periodic amorphous cell of about 72 metal atoms, made self-consistent at the one k-point (¼, ¼, ¼). Each run begins with a rough one in PBEsol, which in a charged cell gives a BRMIX warning, as it starts from neutral atoms. Every run is a single point at a structure that r²SCAN relaxed in our DFT code, in a cell that a learned potential had quenched. A defect's structure is a minimum from a search about one site. It needn't be the lowest there, nor its charge the stable one. The cell has one defect for about 100 O, and a uniform background cancels any charge. Its O are matched to the perfect film's by the least movement, which also names any vacant site, and a distance from the defect is from the nearest of that site and its H. r²SCAN and LAK are meta-GGAs, and HSE06 is a screened hybrid. A quadrupole coupling, as NMR sees it, is C_Q = eQV_zz/h, where V_zz is the largest principal value in size of the electric field gradient at the nucleus, with the atoms at rest and no spin. η is that tensor's asymmetry, from 0 to 1, and near 1 the sign of C_Q means little. Q is 2.85783 for ²H, −25.58 for ¹⁷O, 772 for ¹¹⁵In, 107 for ⁷¹Ga and 122 for ⁶⁷Zn, in mb (Pyykkö, Mol. Phys. 116, 1328, 2018), the last good to 8%. The cores are frozen, so their polarisation is left out. The atoms described are any H, any hydroxyl's O, the nearest metal to any H on metal and, where electrons are trapped, the nearby metal or pair of metals whose spheres gain most s electrons in r²SCAN. Beside an H, those must also match the metals that hold the electrons in our DFT code. If that leaves no O or no metal, the most changed one is added, which is that within 4 Å whose 1s level the defect moves most, up or down. In, Ga and Zn count as bonded to O within 2.65, 2.35 and 2.5 Å, and to H within 2.45, 2.2 and 2.25, and H to O within 1.3.", "film's_making": "The film is modelled by 8 cubic, periodic and stoichiometric cells of 162 atoms, with no surface and no hydrogen of their own. A learned potential cooled each from a melt, at 30 K/ps from 1,900 to 700 K, at no pressure. Most compositions were cooled more slowly, but those like this one then tend to crystallise. r²SCAN relaxed the cells to zero pressure, though a cube keeps a shear stress of about 1 GPa, and aged them: it put a vacancy (neutral, and +2) or a proton at each O, or a hydride beside each metal atom, relaxed, undid that and relaxed again, and kept any form that was over 0.04 eV lower with no O–O or metal–metal bond. A wider search can still find lower ones. A sputtered or ALD film isn't made so, and its structure may differ.", "known_errors": "Against PySCF's r²SCAN with all electrons in 11 small molecules, the gradients at In, Ga and Zn were on average 10 to 12% too small with the usual potentials, and 2 to 4% with semicore ones, which free the next s and p shells. With either they were about 4% too small at O, and 3% too large at H. In four cells of amorphous InGaZnO₄, semicore potentials raised In's by 10%, Ga's by 9% and Zn's by 4%. No value here is corrected for that. In five defects' cells with the usual potentials, a cutoff of 600 eV or four k-points moved an element's in r²SCAN by under 1% on average. No larger cell was tried, and no second code has repeated a film.", "lab_check": "Against seven measured couplings of Zn, Ga and O in crystalline oxides and hydroxides, r²SCAN's median miss was 20%, which misses our bar of 15%, LAK's 20% and HSE06's 18%. r²SCAN's were 20 to 26% too small at three Ga, 43% at the one Zn, and up to 17% too large at three O. With semicore potentials, which we tried afterwards, its median miss was 18%. We found none at In or H, or in a film.", "series": "Quadrupole couplings: single H atoms in oxygen vacancies in amorphous In–Ga–Zn oxide (In:Ga:Zn = 1:1:2)", "cell": {"name": "cell 4, site 107", "atoms_with_no_defect": "In18 Ga18 Zn36 O90", "side_Å": 12.73, "film's_density_g/cm³": 5.67}, "charge": "+1", "hydrogen_is": "H on metal", "metals_about_the_vacant_site_in_the_perfect_film": "InZn2", "atoms_within_4_Å_of_the_defect_or_described_below,_by_their_numbers_in_this_cell,_xyz_in_Å": "the vacant site: 0.03 0.23 -0.22; H 161: 0.00 0.00 0.00; Zn 62: -1.13 -0.65 1.04; Zn 43: 0.95 -1.35 -0.40; O 142: 2.18 0.32 -1.64; O 92: -2.47 -1.10 -0.50; In 11: -2.02 0.54 -2.16; Zn 55: 2.31 1.90 -0.50; O 86: 2.13 -1.40 1.32; O 110: -0.29 1.54 -2.98; O 105: -0.52 -2.22 2.06; O 111: -0.18 -2.81 -1.24; O 116: -0.06 1.04 3.03; O 98: -2.30 2.28 -1.14; O 153: -2.56 0.25 2.01; Zn 52: 1.23 0.31 -3.34; O 90: 2.57 1.70 1.50; In 12: -0.62 3.36 -1.57; O 73: 2.51 -2.38 -1.17; Ga 24: 1.27 -2.27 2.68; Ga 26: -1.77 1.74 2.80; O 126: 1.41 3.62 -1.04; Zn 64: -2.12 -3.16 -0.66; Ga 18: 1.54 1.98 3.03; Ga 31: 3.56 -0.90 -1.72", "nuclei": [{"nucleus": "²H of atom 161", "is": "an H on metal", "neighbours_(and_how_many_O_each_metal_has)": "Zn at 1.67 Å (3 O), Zn at 1.70 Å (4 O); nearest O at 2.74 and 2.75 Å", "C_Q_MHz": {"r²SCAN": -0.041, "LAK": -0.043, "HSE06": -0.043}, "η": {"r²SCAN": 0.93, "LAK": 0.93, "HSE06": 0.9}}, {"nucleus": "¹⁷O of atom 142", "is": "the most changed O within 4 Å", "neighbours_(and_how_many_O_each_metal_has)": "Ga at 1.84 Å (4 O), Zn at 1.95 Å (4 O), Zn at 1.95 Å (4 O), Zn at 2.41 Å (4 O)", "from_the_defect_Å": 2.58, "in_the_perfect_film": "Ga at 1.80 Å (4 O), Zn at 1.91 Å (4 O), Zn at 1.95 Å (4 O)", "moved_from_there_Å": 0.35, "in_the_perfect_film_in_r²SCAN": {"C_Q_MHz": 5.01, "η": 0.3}, "C_Q_MHz": {"r²SCAN": 3.5, "LAK": 3.3, "HSE06": 3.63}, "η": {"r²SCAN": 0.58, "LAK": 0.61, "HSE06": 0.58}}, {"nucleus": "⁶⁷Zn of atom 62", "is": "the nearest metal to an H on metal", "neighbours": "O at 1.94, 1.97 and 2.09 Å; H at 1.67 Å; nearest metal Zn at 2.63 Å", "from_the_defect_Å": 1.67, "in_the_perfect_film": "O at 1.95, 1.96, 1.98 and 2.17 Å; nearest metal Zn at 2.77 Å", "moved_from_there_Å": 0.21, "in_the_perfect_film_in_r²SCAN": {"C_Q_MHz": 23.6, "η": 0.58}, "C_Q_MHz": {"r²SCAN": 20.3, "LAK": 20.7, "HSE06": 21.1}, "η": {"r²SCAN": 0.64, "LAK": 0.63, "HSE06": 0.68}}], "other_atoms_within_4_Å": {"columns": "the atom (and its neighbours), its distance from the defect in Å, C_Q in MHz in the perfect film in r²SCAN, the same here in r²SCAN, LAK and HSE06, and η here in r²SCAN", "rows": ["Zn 43 (4 O and 1 H, was 4 O) 1.70 32.1 29.0 29.7 29.6 0.49", "O 92 (In2Zn2) 2.75 -3.02 -2.87 -2.87 -2.91 0.95", "In 11 (5 O) 2.84 179 -455 -453 -483 0.56", "Zn 55 (4 O) 2.85 -12.7 -10.8 -11.0 -11.3 0.81", "O 86 (GaZn3) 2.87 -2.47 -2.47 -2.35 -2.58 0.70", "O 110 (In3Zn) 3.07 3.35 -2.19 -2.05 -2.37 0.93", "O 105 (InGaZn) 3.07 4.23 4.40 4.04 4.65 0.35", "O 111 (In2Zn2) 3.08 2.13 2.14 -1.99 2.29 0.99", "O 116 (Ga2Zn) 3.21 3.56 3.88 3.60 4.05 0.68", "O 98 (In2Zn) 3.23 5.26 4.67 4.31 4.90 0.51", "O 153 (InGaZn) 3.26 -3.14 3.22 2.99 -3.43 1.00", "Zn 52 (4 O) 3.35 14.8 13.4 13.7 13.9 0.91", "O 90 (GaZn3) 3.40 -2.97 2.92 2.73 -3.04 0.98", "In 12 (5 O) 3.47 322 306 301 324 0.82", "O 73 (InGaZn2) 3.65 -3.02 -3.08 -2.92 -3.25 0.55", "Ga 24 (4 O) 3.74 13.5 14.3 14.4 14.9 0.64", "Ga 26 (4 O) 3.74 -13.7 -13.8 -13.7 -14.6 0.60", "O 126 (InZn3) 3.75 -2.79 -2.64 -2.60 -2.66 0.71", "Zn 64 (4 O) 3.86 -24.5 -20.9 -21.1 -22.0 0.57", "Ga 18 (4 O) 3.94 7.5 7.8 7.8 8.1 0.21", "Ga 31 (4 O) 4.00 18.5 17.3 17.3 18.1 0.95"]}, "run_times": ["r²SCAN ground state, with core levels and field gradients, in VASP, 2 runs (162 atoms): 636 to 1,111 s each on 16 vCPUs (AMD EPYC, Intel Xeon).", "LAK ground state, with core levels and field gradients, in VASP (162 atoms): 646 s on 16 vCPUs (AMD EPYC).", "HSE06 ground state, with core levels and field gradients, in VASP (162 atoms): 3,002 s on 16 vCPUs (AMD EPYC)."]}